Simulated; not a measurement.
{"formula": "ScTi2Zn9", "space_group": "R-3m", "property": "a calculation that gave no result", "of": {"calculation": "magnetocrystalline anisotropy", "settings": {"functional": "r2SCAN", "self-consistent": false}}, "method": {"name": "magnetocrystalline anisotropy, for the crystal as relaxed in r²SCAN", "program": "dft"}, "notes": ["The remaining notes are on the crystal's structure and ground state.", "r²SCAN can give a metal moments that are too large, or that the real one lacks, and can choose the wrong order."], "structure": {"cell": {"a": 5.06, "c": 24.578}, "sites": [["Sc", "3a", 0, 0, 0], ["Ti", "6c", 0, 0, 0.1473], ["Zn", "3b", 0, 0, 0.5], ["Zn", "6c", 0, 0, 0.3348], ["Zn", "18h", 0.1635, 0.8365, 0.2479]], "relaxed_in": "r²SCAN", "starting_structure": "a calculated one from the Alexandria database"}, "ground_state": {"method": "r²SCAN", "program": "dft", "energy_above_hull_meV_per_atom": 12, "magnetic_order": "ferromagnetic"}, "notes_on_the_results": {"notes": ["The anisotropy is not settled, since the spins' response to spin–orbit coupling could not be solved."]}, "run_times": {"this_calculation": ["r²SCAN single point with force-theorem magnetic anisotropy (12 atoms, 256 k-points, spin-polarised): 31 s on 16 vCPUs (AMD EPYC).", "pymatgen, Ewald sums of magnetic dipoles: 1 s on 4 vCPUs (AMD EPYC).", "r²SCAN single point with force-theorem magnetic anisotropy, stopped by an error (12 atoms, 256 k-points, 2,048-point k-mesh for the non-self-consistent bands, spin-polarised): 91 s on 16 vCPUs (AMD EPYC).", "Together these used 33 vCPU-minutes."]}}